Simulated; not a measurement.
{"formula": "Ca11Al14O32", "space_group": "C2", "property": "point defect", "of": {"defect": "Cl on O's site", "site": ["O", "4c", 0.2189, 0.2957, 0.6302]}, "method": {"name": "r²SCAN supercell at one k-point, searched from several starting structures in PBEsol, corrected for its size, and set against HSE06's band edges", "program": "VASP 6.6.1, with our DFT code for the band edges and the permittivity, and pydefect 0.10.1 for the correction", "known_error": "Twenty donors' levels were 0.15 eV from measured ones on average, but the seven deeper than 0.1 eV were 0.4 off and the worst 1.4; formation energies were 0.5 eV off for Schottky and Frenkel pairs, nearly all in halides, and a like calculation of neutral oxygen vacancies was 0.8 eV off."}, "notes": ["Charges from +1 to −1 were calculated, in a supercell of 57 atoms whose images lie 10.4 Å apart. There, at one mean-value k-point, away from Γ, VASP relaxed eleven defect structures with PBEsol, and then, with r²SCAN, the best at each charge that the defect held. A relaxation stops, often at its first step in the second functional, once it is predicted to gain under 4 meV more in the first or 8 meV in the second, and that gain is counted. One that runs out of steps may have up to 50 meV left. The size correction (after Kumagai and Oba) uses a static permittivity of 5.8 to 6.3 by axis. Of three sites it is on the one that is lowest at a charge of +1, by 2.05 and 2.37 eV in PBEsol. Its other charges were started only there, and on another site its levels may differ. Of the 16 sites that O has, only three were calculated.", "The remaining notes are on the crystal's structure and ground state.", "The gap in r²SCAN is typically 20 to 30% too narrow, by our tests."], "values": {"host_band_gap_eV": 4.9, "stable_charges": [1, -1], "further_charges_may_be_stable": true, "transition_levels": [{"charges": "+1/-1", "above_valence_band_eV": 4.1, "below_conduction_band_eV": 0.79}], "formation_energy_with_fermi_level_at_valence_band_top_eV": {"+1": -2.37, "0": 1.77, "-1": 5.84}, "formation_energy_with_fermi_level_in_mid_gap_eV": 0.08, "growth_for_these_energies": {"favours_the_defect": "most", "chemical_potentials_from_elements_at_0_K_eV": {"Cl": -4.57, "O": -5.55}, "in_equilibrium_with": ["the phases into which the crystal would decompose, in its place", "solid CaAl₂O₄ from the Materials Project", "solid CaAl₂ from the Materials Project", "solid Ca₆Al₇O₁₆Cl from the Materials Project"]}, "capture_of_a_carrier": {"charge_before": -1, "captures": "hole", "zero_phonon_line_eV": 4.07, "relaxation_energy_eV": 1.19, "mean_phonon_energy_meV": 60, "huang_rhys_factor": 19.8, "classical_barrier_to_nonradiative_capture_eV": 1.73, "emission_peak_if_radiative_eV": 2.88, "emission_width_at_300_K_eV": 0.7}}, "structure": {"cell": {"a": 16.972, "b": 11.986, "c": 11.945, "beta": 134.74}, "sites": [["Ca", "2a", 0, 0, 0], ["Ca", "2a", 0, 0.4742, 0], ["Ca", "2b", 0, 0.7275, 0.5], ["Ca", "4c", 0.1124, 0.8637, 0.8609], ["Ca", "4c", 0.1338, 0.3558, 0.3882], ["Ca", "4c", 0.2477, 0.1111, 0.6321], ["Ca", "4c", 0.2499, 0.6098, 0.8871], ["Al", "2a", 0, 0.7359, 0], ["Al", "2b", 0, 0.9886, 0.5], ["Al", "4c", 0.017, 0.5936, 0.2498], ["Al", "4c", 0.0176, 0.1269, 0.2868], ["Al", "4c", 0.1255, 0.3592, 0.8735], ["Al", "4c", 0.2263, 0.8772, 0.2124], ["Al", "4c", 0.2325, 0.8434, 0.7496], ["Al", "4c", 0.2492, 0.6098, 0.6251], ["O", "4c", 0.0325, 0.2602, 0.7382], ["O", "4c", 0.0434, 0.4652, 0.8492], ["O", "4c", 0.0556, 0.6449, 0.1548], ["O", "4c", 0.0622, 0.0582, 0.4525], ["O", "4c", 0.0644, 0.6787, 0.748], ["O", "4c", 0.0683, 0.0458, 0.8844], ["O", "4c", 0.0948, 0.8274, 0.034], ["O", "4c", 0.1008, 0.8968, 0.6555], ["O", "4c", 0.1475, 0.5534, 0.436], ["O", "4c", 0.1497, 0.1633, 0.3613], ["O", "4c", 0.1805, 0.4235, 0.2456], ["O", "4c", 0.1918, 0.0145, 0.2232], ["O", "4c", 0.1926, 0.7106, 0.6571], ["O", "4c", 0.2148, 0.4128, 0.8607], ["O", "4c", 0.2174, 0.3052, 0.0659], ["O", "4c", 0.2189, 0.2957, 0.6302]], "relaxed_in": "r²SCAN", "starting_structure": "a calculated one from the Materials Project"}, "ground_state": {"method": "r²SCAN", "program": "our DFT code", "energy_above_hull_meV_per_atom": 14, "magnetic_order": "none"}, "notes_on_the_results": {"notes": ["Aligned by the mean electrostatic potential, HSE06's valence-band top lies 0.75 eV below r²SCAN's, and its conduction-band bottom 0.33 eV above r²SCAN's, whose gap is 3.82 eV with the supercell's settings. Unless it is said below, a deep level stays put while those edges move, so its depth changes by that edge's shift.", "The level (+1/−1) takes more than one electron at once, but there the charge 0 lies 0.03 eV higher, so near that a negative U isn't shown.", "At a charge of +1, it has 1 Al at 2.14 Å and 2 Ca at 2.77 to 2.80 Å, where O had 1 Al at 1.70 Å and 2 Ca at 2.26 Å, and lies 1.0 Å off the site. At a charge of −1, it has 2 Ca at 2.78 to 2.82 Å and 6 O at 3.23 to 3.35 Å, where O had 1 Al at 1.70 Å, 2 Ca at 2.26 Å and 2 O at 2.92 to 3.27 Å (of which 1 Ca is now 3.76 Å away and 1 Al is now 3.49 Å away), and lies 2.8 Å off the site.", "These energies put the crystal 14 meV per atom above its competing phases of other formulas, which is within the functional's error, so it is taken as level with them, which narrows the chemical potentials' range or fixes them.", "At a charge of −1 the defect can capture a hole from the valence-band top, which frees 4.07 eV. The atoms then move, by 2.4 amu^½ Å in mass-weighted distance, and give 1.19 eV to phonons, so the emission peaks at 2.88 eV. Of that relaxation, 0.47 eV is the correction for the cell's size, mostly for the ions' polarisation beyond it. The motion and its forces are only those within the cell. By the forces that set off that motion, the phonons' mean energy is 60 meV, and so the Huang–Rhys factor is 20. That makes the band 0.63 eV wide at half its height in the cold, and 0.70 eV at 300 K. The two states' parabolas cross 1.7 eV up, which is the classical barrier to capture without light. Any error in HSE06's gap passes into these energies. This capture is at the level (0/−1), 4.07 eV above the valence-band top and 0.83 eV below the conduction-band bottom. That isn't among the levels above, since the state at a charge of 0 misses being stable by 0.03 eV where it comes nearest. In that state, with one unpaired electron and 45% of the atoms' spin on one Al, it has 2 Ca at 2.79 to 2.86 Å, 4 O at 3.18 to 3.39 Å and 1 Al at 3.25 Å, where O had 1 Al at 1.70 Å, 2 Ca at 2.26 Å and 2 O at 2.92 to 3.27 Å (of which 1 Ca is now 3.62 Å away), and lies 2.6 Å off the site. Stiff modes rule the phonons' mean energy, so the Huang–Rhys factor is a lower bound. The hole is taken from its band's edge, though by this method it first traps itself in this crystal, by 1.25 eV, which would lower the zero-phonon line by as much. In our tests in GaN, this method's emission peaks were 0.15 to 0.9 eV too low.", "Cl₂ and O₂ are taken as no richer than at 1000 K and 1 bar, and all else is at 0 K. With the Fermi level less than 2.37 eV above the valence-band top its energy is below zero, so it would form until it had pushed the Fermi level back.", "At a charge of −1 it has moved so far that it is really an interstitial beside a vacancy. Only the nearest neighbours are listed, so longer bonds may be left out. HSE06 often makes so wide a gap too narrow, by a few tenths of an eV or, in the widest, by over 2 eV, so levels may lie further from one edge or both than is given, and one just inside the true gap may be missed. The edges' error also passes into the formation energies of charged states, and of those with a shallow or localised carrier."]}, "run_times": {"this_property": ["Our DFT code, r²SCAN single point (57 atoms, 16 k-points): 16 s on 16 vCPUs (AMD EPYC).", "Our DFT code, HSE06 single point (57 atoms, 2×2×2 k-mesh): 3.5 min on 32 vCPUs (AMD EPYC).", "Our DFT code, r²SCAN single point with band energies (57 atoms, 3×3×3 k-mesh, bands at 4 k-points): 28 s on 16 vCPUs (AMD EPYC).", "Our DFT code, r²SCAN DFPT Γ-point phonons, permittivity and Born charges with their ground state (57 atoms, 16 k-points, further k-points of its own for the field's response): 6.4 min on 16 vCPUs (AMD EPYC).", "pydefect, finite-size charge corrections, 11 runs: 1 to 2 s each on 4 vCPUs (AMD EPYC), summing to 20 s.", "Its runs, timed or not, include those on the perfect crystal, and any on an element, but not those behind its hull of competing phases."]}}